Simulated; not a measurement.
{"formula": "Au4InBi", "space_group": "Cmcm", "property": "electric field gradients and quadrupole couplings", "method": {"name": "r²SCAN", "program": "dft", "known_error": "These runs use's own PAW data, which differ from the ground state's."}, "notes": ["Spin–orbit coupling is left out, which can move the gradients at and beside Au, In and Bi. In our tests it moved some heavy elements' by next to nothing, and Bi's in Bi₂Se₃ by over half."], "caution": "Some of these results are doubtful; see the notes after them.", "values": {"sites": {"Au1": {"Vzz_1e21_V_per_m2": -10.9, "asymmetry": 0.55, "isotope": "197Au", "quadrupole_coupling_size_MHz": 144, "highest_NQR_line_MHz": 75.3}, "Au2": {"Vzz_1e21_V_per_m2": -5.81, "asymmetry": 0.18, "isotope": "197Au", "quadrupole_coupling_size_MHz": 76.8, "highest_NQR_line_MHz": 38.6}, "Au3": {"Vzz_1e21_V_per_m2": 11.9, "asymmetry": 0.26, "isotope": "197Au", "quadrupole_coupling_size_MHz": 158, "highest_NQR_line_MHz": 79.7}, "In": {"Vzz_1e21_V_per_m2": 5.09, "asymmetry": 0.3, "isotope": "115In", "quadrupole_coupling_size_MHz": 95.0, "highest_NQR_line_MHz": 15.7}, "Bi": {"Vzz_1e21_V_per_m2": 9.62, "asymmetry": 0.04, "Vzz_axis": "along a", "isotope": "209Bi", "quadrupole_coupling_size_MHz": 98.2, "highest_NQR_line_MHz": 16.4}}}, "structure": {"cell": {"a": 3.917, "b": 18.657, "c": 6.934}, "sites": [["Au", "4a", 0, 0, 0], ["Au", "4c", 0, 0.4374, 0.25], ["Au", "8f", 0, 0.157, 0.5464], ["In", "4c", 0, 0.2596, 0.25], ["Bi", "4c", 0, 0.5957, 0.25]], "relaxed_in": "r²SCAN", "starting_structure": "a calculated one from the Alexandria database"}, "ground_state": {"method": "r²SCAN", "program": "dft", "energy_above_hull_meV_per_atom": 62, "magnetic_order": "none"}, "notes_on_the_results": {"notes": ["The gradients are for atoms at rest. Vzz is the tensor's principal value of largest size. A coupling is the size of eQVzz/h, for the isotope's tabulated quadrupole moment Q (Stone, IAEA, INDC(NDS)-0833, 2021, and for Bi arXiv:2503.19488). A site's number counts its element's sites in the structure's order.", "At Bi, a coarser mesh of k-points changes the gradient by 9%.", "By Löwdin's projections in the DFT code, Bi's p orbital along the axis of Vzz holds 1.02 electrons, and the two across it 1.08 each on average. These counts move charge from anions to cations, so they compare only between sites with like neighbours, and to about 0.03 electron. In our tests an imbalance of under 0.2 electron followed the gradient poorly.", "The gradient at Au1, Au2 and Au3 is less sure than the known error says. Those of linear gold(I) were 11 to 38% too small, and those of square-planar gold(III) up to 1.9 mm/s off, most of all where the measured one is near zero.", "At Au1, Au2, Au3 and In, a coarser mesh of k-points may change the gradient by up to a quarter, or by 0.04 × 10²¹ V/m² where it is small."]}, "run_times": {"this_property": ["r²SCAN single point with electric field gradients (12 atoms, 864 k-points): 2.2 min on 4 vCPUs (Intel Xeon).", "r²SCAN single point with electric field gradients on a coarser k-mesh as a check (12 atoms, 360 k-points): 62 s on 4 vCPUs (Intel Xeon).", "r²SCAN single point (12 atoms, 360 k-points): 19 s on 16 vCPUs (AMD EPYC).", "Together these used 18 vCPU-minutes."]}}